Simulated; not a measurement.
{"what": "Modifying a surface, as before an etch: OH replaced by Cl, on α-quartz SiO₂(0001) with 9.7 geminal silanols per nm²", "coverage": "9 exchanges in the cell, which is 6.3 per nm², or 9/7 for each (1×1) cell of the unreconstructed face", "series": "The coverage changes, through 1, 5, 9 and 14 in the cell.", "method": "Plane-wave PAW DFT in our DFT code, with a smooth cutoff centred on 570 eV, a Γ-centred 2×2 mesh, a dipole correction, and Gaussian smearing of 0.02 eV, extrapolated to zero. Slabs and gases were relaxed in r²SCAN+rVV10. RPBE, rev-vdW-DF2 and HSE06 are single points on the r²SCAN+rVV10 structures and lattice, and of those only rev-vdW-DF2 has dispersion. The cell keeps the untreated lattice, so a modified layer can be strained. Energies have no zero-point, thermal or spin–orbit terms, and none is a barrier. Each slab's energy had a search for lower electronic states, spin-polarised ones included (a lighter one in HSE06). Each gas is the lowest of a few shapes, in each functional's own lowest spin, which needn't be the measured ground state.", "starting_surface": "H₂₈O₈₄Si₃₅, over 143.6 Å². The slab was cut from the bulk crystal, with five planes of Si. Its lowest layers are held at the bulk's places, and their cut bonds are capped with OH. Its top was annealed with the learned potential PET-MAD-S 1.6, and r²SCAN+rVV10 then chose among several forms.", "search": "Basin hopping with short anneals, on the learned potentials PET-MAD-XS and PET-MAD-S (1.6), which have no spin, tried 8,520 structures, with the added atoms on the surface, in its bonds and beneath it. The lowest structures at a neighbouring coverage (after a further search) and with other added elements were also tried here, first on a learned potential. The structure shown was missed by this coverage's own search, and found by a further search from a neighbouring coverage's lowest. The surface's own atoms could move, but none was added or lost beyond the exchange, which fixes only the net composition. A structure didn't count if a molecule had come off (but for a hydride that hydrogen bonds hold), if two like added atoms had bonded, if one lay among the held atoms, or if it stood over 6 Å above the starting top. DFT calculated 21 of them and relaxed 21, with PET-MAD-S choosing the optimiser's steps. The lowest in this cell needn't be the real surface's form, nor one that it can reach.", "known_errors": "This surface's values haven't been checked against measurements. On elemental metals, r²SCAN+rVV10 overbound 14 measured adatoms by a mean 12% of their bonds (0.41 eV), and RPBE erred by 5%. Against nine measured enthalpies of reactions among main-group gases, the bare electronic energies were off by a mean 2% (0.16 eV) in r²SCAN+rVV10, 8% in RPBE, 5% in rev-vdW-DF2 and 2% in HSE06. Against four of tungsten's fluorides, which also lack spin–orbit coupling, r²SCAN+rVV10 overbound by a mean 7% (0.9 eV). Removal energies haven't been checked against measurements, and aren't etch rates. They can jump by several eV between coverages, with how well the hole heals. Of about 1,600 whose remaining atoms another calculation also reached, a fifth were over 10% lower with the rest in its lowest known form. RPBE's removal energies can be far below the others'. In one test each on Si, TiN and HfO₂, relaxing the slabs in RPBE at its own volume raised them by 1, 5 and 19% (up to 0.65 eV), which closed under a fifth of that difference. A second search, twice as hard and from another seed, ended over 0.05 eV a cell above or below the first in 3 of 78 plain overlayers, and in 33 of 76 rebuilt layers. Those 33 differed by a median 3% of the mean reaction energy (0.04 eV), and four by over 10%. On the same structures and one k-point, VASP differed from our DFT code by a mean 0.7% in both 173 reaction energies (0.01 eV) and 100 removal energies (0.03 eV). Lower structures can still have been missed. A rebuilt layer's shift of levels depends on the structure that its search ended in, which all the methods share. In 76 such layers a second search moved it by a mean 22% (0.24 eV) in r²SCAN+rVV10, and by up to 2 eV, with a change of sign. It moved 78 plain overlayers' shifts by a mean 4%, and seven of those by 0.05 to 0.5 eV.", "lowest_structure_in_r²SCAN+rVV10": "Back bonds broken in the cell, besides those of the atoms that were exchanged: 1. Added atoms that lie beneath a neighbour: 0. Atoms other than H, N, O, S and halogens that lie over 1.2 Å from the starting places that they best match: 1 Si (up to 6.8 Å; 1 lifted by over 1.5 Å, and at most 1.8). New bonds to the starting surface's terminal groups aren't counted, though those can take part. A structure with no broken back bond, and no added atom beneath a neighbour, is within 0.01 eV for each added atom, which is too near to rank. Formed, and still on the surface: 1 HCl.", "reaction_energies_eV (negative is downhill)": [{"reaction": "OH(surface) + HCl(g) → Cl(surface) + H₂O(g)", "mean_from_the_starting_surface": {"r²SCAN+rVV10": 0.45, "RPBE": 0.37, "rev-vdW-DF2": 0.43, "HSE06": 0.44}, "methods_on_its_sign": "they agree", "mean_from_5_to_9_in_the_cell": {"r²SCAN+rVV10": 0.45, "RPBE": 0.24, "rev-vdW-DF2": 0.41, "HSE06": 0.39}}, {"reaction": "OH(surface) + 1/2 Cl₂(g) → Cl(surface) + 1/2 O₂(g) + 1/2 H₂(g)", "mean_from_the_starting_surface": {"r²SCAN+rVV10": 1.98, "RPBE": 1.83, "rev-vdW-DF2": 1.99, "HSE06": 2.08}, "methods_on_its_sign": "they agree"}], "taking_off_an_atom": {"about": "The energy to take one atom of the surface into the gas, alone or with ligands from within 5 Å. PET-MAD-S ranked up to 12 unlike atoms that have enough within that reach, mostly with only their own and the nearest others, and DFT relaxed what the easiest of those left behind. That had no further search, so each value is an upper bound on its reaction's energy in this cell. A lone atom was taken from a modified site. Bonds and moves are net changes, since a like atom can drop into the hole. Only these products were tried.", "from_this_surface": [{"leaves_as": "SiCl₄(g)", "its_unpaired_electrons_in_r²SCAN+rVV10": 0, "energy_eV": {"r²SCAN+rVV10": 1.84, "RPBE": 0.33, "rev-vdW-DF2": 1.61, "HSE06": 1.03}, "methods_on_the_sign": "they agree", "bonds_cut": {"Si–O": 2, "Cl–H": 1, "Si–Cl": 1}, "net_bonds_gained_by_the_rest": {"Si–O": 1, "O–H": 1}, "its_ligands": "It had 2 of its 4 ligands, and took 2 from other atoms.", "atoms_tried": 6, "largest_move_of_the_rest_Å": 3.04}]}, "the_modified_layer": {"about": "All in r²SCAN+rVV10, as means over each group. For the surface's own atoms, two numbers are the values before and after the modification. Bonds are judged by distance. A back bond joins two of the starting surface's atoms, other than H and terminal groups, and counts as broken once it's 25% longer or another atom has gone into it. ICOHP (more negative for a stronger covalent bond, and not a bond energy) and the bond order ICOBI come from our DFT code's own, still provisional projection, and compare only between bonds of the same elements. Bader's charges are left out where their basins are in doubt. Löwdin's depend on the projection, and show only trends.", "added_atoms": [{"atoms": "8 Cl, bonded to 1 Si", "height_over_those_Å": 1.3, "Bader_charge_e": -0.78, "Löwdin_charge_e": -0.21, "Cl–Si": {"length_Å": 2.021, "ICOHP_eV": -8.25, "ICOBI": 0.91}}, {"atoms": "1 Cl, bonded to 1 H", "height_over_those_Å": 0.72, "Bader_charge_e": -0.36, "Löwdin_charge_e": -0.19, "Cl–H": {"length_Å": 1.299, "ICOHP_eV": -7.8, "ICOBI": 0.87}}], "lowest_and_highest_added_atom_over_the_starting_top_Å": [-1.72, 2.4], "mean_distance_to_the_nearest_like_added_atom_Å": {"Cl": 3.48}, "the_surface's_atoms": [{"atoms": "6 Si, bonded to 1 Cl of the added atoms", "rise_Å": -0.01, "Bader_charge_e": [3.35, 3.3], "change_of_Löwdin_charge_e": -0.15, "back_bonds_an_atom": {"before": 2.3, "kept": 2.2, "lost_in_the_exchange": 0.2}, "kept_back_bonds": {"to": "O", "length_Å": [1.619, 1.615], "ICOHP_eV": [-8.96, -8.81], "ICOBI": [0.745, 0.752]}}, {"atoms": "1 lifted Si, bonded to 2 Cl of the added atoms", "rise_Å": 1.82, "Bader_charge_e": [3.35, 3.22], "change_of_Löwdin_charge_e": -0.32, "back_bonds_an_atom": {"before": 2.0, "kept": 0.0, "broken": 1.0, "lost_in_the_exchange": 1.0}}], "broken_back_bonds_in_the_cell": 1, "held_by_hydrogen_bonds_alone": {"HCl": 1}}, "levels_eV": {"about": "The edges are the highest filled and lowest empty levels on the mesh, from the vacuum over the top face. The whole slab's are often states of its untreated back, so the upper half's take only levels with a third or more of their weight above about the starting slab's middle, and can jump by 1 eV or more as a level crosses that share. They are a thin slab's, which may be surface states, and aren't the bulk's ionisation energy or electron affinity.", "edges": {"r²SCAN+rVV10": {"before": {"whole_slab": [-8.36, -1.91], "upper_half": [-8.38, -1.91]}, "after": {"whole_slab": [-8.41, -2.18], "upper_half": [-8.41, -1.55]}}, "HSE06": {"before": {"whole_slab": [-9.29, -1.64], "upper_half": [-9.29, -1.64]}, "after": {"whole_slab": [-9.06, -1.92], "upper_half": [-9.06, -1.39]}}}, "rise_of_the_vacuum_level_over_the_held_atoms'_potential": {"r²SCAN+rVV10": 0.35, "RPBE": 0.36, "rev-vdW-DF2": 0.32, "HSE06": 0.34}}, "other_structures": {"others_that_r²SCAN+rVV10_relaxed_to_within_0.01_to_0.2_eV_a_cell": 3, "some_with_other_sites_or_bonds (which needn't be the next lowest)": [{"r²SCAN+rVV10_energy_above_this_one_eV_a_cell": 0.07, "added_atoms": "8 Cl bonded to 1 Si; 1 Cl bonded to 1 H. Broken bonds of the surface's own: 0."}, {"r²SCAN+rVV10_energy_above_this_one_eV_a_cell": 0.38, "added_atoms": "9 Cl bonded to 1 Si. Broken bonds of the surface's own: 1."}]}, "structure": {"about": "Relaxed in r²SCAN+rVV10, in Cartesian Å, and without its 70 deepest atoms.", "cell": [[12.878, 0.0, 0.0], [-6.439, 11.153, 0.0], [0.0, 0.0, 29.0]], "added": ["Cl 4.72 0.08 13.69", "Cl 7.63 8.36 13.31", "Cl -2.03 7.67 13.21", "Cl 10.42 0.72 12.14", "Cl 4.63 7.25 11.90", "Cl 1.50 0.47 11.58", "Cl 0.98 7.12 11.38", "Cl 10.27 3.96 11.36", "Cl 0.54 3.62 9.57"], "others": ["H -1.13 10.33 12.97", "H 5.79 1.37 12.11", "Si -3.70 7.92 12.10", "O -0.04 9.88 11.40", "O 8.89 6.56 11.29", "O 6.30 1.38 11.28", "H 0.01 10.84 11.18", "O 5.20 3.76 11.12", "O -3.46 9.10 11.03", "H 4.49 4.25 10.67", "H 2.65 5.49 10.55", "Si 0.51 8.81 10.33", "Si -3.16 5.58 10.31", "Si 5.97 2.63 10.28", "Si -3.95 10.44 10.27", "O 4.60 9.74 10.27", "Si 10.75 0.18 10.23", "Si 4.92 8.16 10.12", "O 3.16 5.10 9.83", "O -1.85 6.31 9.72", "O 3.79 0.04 9.71", "O 7.39 3.11 9.68", "O 6.47 8.07 9.66", "O 11.92 1.08 9.57", "O 1.83 9.32 9.56", "O 9.47 0.44 9.28", "O -0.55 8.48 9.17", "O 8.80 5.22 9.05", "O -4.90 10.11 9.01", "O 5.10 2.17 8.98", "O 4.06 7.41 8.97", "Si -0.59 2.29 8.56", "Si -1.44 7.31 8.52", "Si 3.30 6.05 8.51", "Si 2.21 10.46 8.48", "Si 7.80 4.10 8.48", "Si 4.12 1.02 8.46", "Si 6.96 9.00 8.42", "O 11.01 3.09 7.96", "O 1.87 6.48 7.91", "O 7.33 0.01 7.89", "O 2.77 1.67 7.88", "O -2.73 8.01 7.87", "O 6.51 4.84 7.87", "O 5.67 9.71 7.74", "O 4.02 5.13 7.39", "O -0.66 6.51 7.35", "O 0.22 1.70 7.30", "O 3.07 9.79 7.29", "O 7.63 8.09 7.28", "O 8.50 3.28 7.27", "O 4.80 0.16 7.26", "Si 0.80 6.26 6.72", "Si 9.98 3.04 6.71", "Si 5.42 4.70 6.70", "Si 1.69 1.47 6.69", "Si -0.17 11.03 6.68", "Si -3.79 7.84 6.67", "Si 4.51 9.47 6.65"]}, "run_times": ["r²SCAN+rVV10 relaxation of the starting surface in our DFT code, with other functionals' single points (147 atoms): 411 s on 16 vCPUs (AMD EPYC).", "r²SCAN+rVV10 relaxations of a gas in our DFT code, with other functionals' single points, 6 runs (2 to 5 atoms): 29 to 800 s each on 8 vCPUs (AMD EPYC).", "relaxations with the treatment undone, on the learned potential PET-MAD-S (1.6): 452 s on 16 vCPUs (AMD EPYC 9755).", "HSE06 single points in our DFT code, from r²SCAN+rVV10's states (147 atoms): 38 s on one H200.", "basin hopping on the learned potentials PET-MAD-XS and PET-MAD-S (1.6), 4 runs (138 atoms): 3,339 to 6,240 s each on 16 vCPUs (AMD EPYC, Intel Xeon).", "r²SCAN+rVV10 relaxations of a coverage's candidates in our DFT code, with other functionals' single points, 3 runs (138 atoms): 475 to 1,830 s each on 16 vCPUs (AMD EPYC, AMD EPYC 9755).", "relaxations with a learned potential, and not DFT, 4 runs (138 atoms): 2 to 4 s each on one shared H100.", "r²SCAN+rVV10 relaxations of the surfaces that products leave behind, in our DFT code, with other functionals' single points (133 atoms): 1,524 s on 16 vCPUs (Intel Xeon Platinum 8259CL).", "HSE06 single points in our DFT code, from r²SCAN+rVV10's states (138 atoms): 62 s on one H100."]}